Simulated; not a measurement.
{"formula": "Rb2KZnF6", "space_group": "I4/m", "property": "electric field gradients and quadrupole couplings", "method": {"name": "r²SCAN", "program": "dft", "known_error": "In our tests on 74 crystals, none a known magnet or with a U, 83 quadrupole couplings lay typically 10% from the measured ones, but small ones can be far off, and in four salts with nearly degenerate d orbitals Fe's Mössbauer splittings were mostly 1.6 to 3 times too large."}, "notes": ["The gradients are for atoms at rest. Vzz is the tensor's principal value of largest size. A coupling is the size of eQVzz/h, for the isotope's tabulated quadrupole moment Q (Stone, IAEA, INDC(NDS)-0833, 2021). A site's number counts its element's sites in the structure's order.", "The gradients are those of the magnetic state, whose order, uneven filling of the orbitals or slight distortion can give a site a gradient or an asymmetry that the structure's symmetry forbids. Where it makes a site's atoms differ, the largest is given. An NQR line leaves out the hyperfine field of that order, which would split it.", "The remaining notes are on the crystal's structure and ground state.", "Without a U, r²SCAN can turn an insulating oxide or halide with moments into a metal.", "r²SCAN can give a metal moments that are too large, or that the real one lacks, and can choose the wrong order."], "caution": "Some of these results are doubtful; see the notes after them.", "values": {"sites": {"Rb": {"Vzz_1e21_V_per_m2": -0.91, "asymmetry": 0.0, "isotope": "87Rb", "quadrupole_coupling_size_MHz": 2.95, "highest_NQR_line_MHz": 1.47}, "K": {"Vzz_1e21_V_per_m2": -0.34, "asymmetry": 0.0, "isotope": "39K", "quadrupole_coupling_size_MHz": 0.491, "highest_NQR_line_MHz": 0.245}, "Zn": {"Vzz_1e21_V_per_m2": -4.33, "asymmetry": 0.0, "Vzz_axis": "along c (towards a neighbouring F)", "isotope": "67Zn", "quadrupole_coupling_size_MHz": 12.8, "highest_NQR_line_MHz": 3.84}, "F1": {"Vzz_1e21_V_per_m2": 9.51, "asymmetry": 0.0}, "F2": {"Vzz_1e21_V_per_m2": 12.8, "asymmetry": 0.02}}}, "structure": {"cell": {"a": 6.184, "c": 8.943}, "sites": [["Rb", "4d", 0, 0.5, 0.25], ["K", "2a", 0, 0, 0], ["Zn", "2b", 0, 0, 0.5], ["F", "4e", 0, 0, 0.2793], ["F", "8h", 0.2502, 0.3163, 0]], "relaxed_in": "r²SCAN", "starting_structure": "a calculated one from the Alexandria database"}, "ground_state": {"method": "r²SCAN", "program": "dft", "energy_above_hull_meV_per_atom": 0, "magnetic_order": "ferromagnetic", "kind_of_order_is_decided_in_this_method": false}, "notes_on_the_results": {"notes": ["At Rb, K, F1 and F2, a coarser mesh of k-points may change the gradient by up to a quarter, or by 0.04 × 10²¹ V/m² where it is small.", "The remaining notes are on the crystal's structure and ground state.", "The crystal's relaxation began in space group P-1 with 10 atoms in the primitive cell, and ended within 0.03 Å of the higher symmetry of space group I4/m.", "The magnetic order is undecided, since the lowest states are too close to rank with confidence."]}, "run_times": {"this_property": ["r²SCAN single point with electric field gradients, 2 runs (10 atoms, spin-polarised): 99 s (1,100 k-points) and 4.0 min (13×13×13 k-mesh) on 16 vCPUs (Intel Xeon)."]}}